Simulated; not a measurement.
{"material": "amorphous SiO₂/largely crystalline HfO₂ with an oxide layer of 50% Pa and 50% Ta, at 3.6×10¹⁴ cations/cm²", "family": "thinner and thicker dipole layers between amorphous silica and largely crystalline hafnia", "design": {"dopant": "Ta", "codopant": "Pa", "share": 50, "cations": 4}, "added_cations_1e14_per_cm2": {"Pa": 1.81, "Ta": 1.81}, "method": "Learned potentials made this structure. NEP89 quenched the two films, and PET-MAD relaxed them, and then, with every mass set to 25 u, melted the middle of the stack at 5000 K, held it at 3200 K for 4.5 ps, cooled it to 1400 K in 9 ps and then to 100 K, and relaxed it. r²SCAN at 500 eV (PAW, Γ point, dipole correction) then relaxed it for up to 12 steps, towards 0.12 eV/Å. Atoms tagged 0 stayed where the potentials put them, and those tagged 2 moved as one body. The undoped stacks' and crystalline oxides' values were calculated beforehand in the DFT code, with the same PAW files. A threshold shift is the vacuum step of a blank, which is the same stack with a layer of HfO₂, less this stack's. The blank's layer has as many cations as this one. What HSE06 adds to the blank is taken from a blank with eight. No cell was tested for whether bonds still join the silica to the hafnia.", "check_against_measurements": "At this dose the method failed its check. With La, Al and Y, mean shifts from the blank were 0.165 V off, where predicting no shift gives 0.166, though the three came out in the measured order. From the stack with no layer, which wasn't the check's zero, they were 0.05 V off. The measured values were interpolated or scaled from other doses, and the other elements and quantities are unchecked at this one. No measured shift was compared for Pa. Measured with Ta alone, in other stacks: about +0.1 V from a cap of unknown dose (Sato et al., VLSI Symposium 2008).", "limits": "There is no silicon channel, gate metal or fixed charge, and the layer was put at the interface by hand. The potentials have no explicit long-range electrostatics. PET-MAD's energies favour large dipoles more than r²SCAN's do, so it probably exaggerates differences between layers. The slab's free faces can set its gap. The melt's height is fixed by an assumed volume for each oxide, which the added thickness mostly repeats.", "note": "This is one small glass. Its step scatters from glass to glass by 0.6 to 1.2 V, depending on the layer, so only the mean of many is a prediction. A state's shares are as the DFT code divides it among the atoms, and another division would give other shares.", "zero_of_the_shifts": "The blank only adds HfO₂ to HfO₂, which should shift nothing, yet its vacuum step lies 0.21 ± 0.05 V from that of the stack with no layer, for an unknown cause. So the zero of these shifts is unsure by about that much, and those from the blank were mostly more negative than the measured ones.", "threshold_shift_of_all_cells_V": {"mean": -0.216, "standard_error": 0.064, "cells": 125, "mean_from_the_stack_with_no_layer": -0.003}, "r2SCAN": {"vacuum_step_hafnia_less_silica_eV": -1.509, "slab_gap_eV": 3.372, "highest_filled_state_shares": {"O": 0.95, "Si": 0.0, "Hf": 0.04, "Ta": 0.01, "Pa": 0.0}, "lowest_empty_state_shares": {"O": 0.11, "Si": 0.0, "Hf": 0.01, "Ta": 0.01, "Pa": 0.88}, "threshold_shift_V": -0.106, "largest_force_left_eV_per_angstrom": 0.098, "dopants": {"Pa": {"effective_coordination_number": 5.37, "oxygen_bond_angstrom": 2.164, "share_of_its_oxygens_on_Si": 0.25, "share_of_its_oxygens_on_Hf": 0.75}, "Ta": {"effective_coordination_number": 5.1, "oxygen_bond_angstrom": 1.942, "share_of_its_oxygens_on_Si": 0.09, "share_of_its_oxygens_on_Hf": 0.91}}, "Si_O_Si_bridges": 44, "oxygens_on_one_Si": 8, "O_O_bonds": 0}, "structure_from_the_learned_potentials": {"cell_angstrom": [10.5, 10.5, 28.0], "elements": "O O Si O O O O Si O O O Si O O O Si O Si Si O O O O O O O Si O Si Si O O O Si O O Si O Si O Si O O O O Si O O Si O Si O O O O Si O O Si O O Si Si O O Si Si O Si Si O O O O Hf O O O O O O O O O Hf Hf O Hf Hf O O Hf O Hf O O O Hf O Hf Hf O O O O O O Hf Hf O O O Hf Hf O O Hf O Hf O O Hf O O O Hf O O O O Hf Hf O Hf O O O Hf O O O O Hf Hf Ta O Ta Pa Pa O O O O O O O O O", "tags": "10001001100001100100101100100110101011111001100111110011100001001111001122121112221222121112211211212121222122111212121122221221111222112111212111111111111111", "positions_angstrom": [[6.411, 9.086, 9.842], [10.329, 9.98, 5.359], [3.38, 1.358, 6.062], [6.757, 5.049, 8.256], [0.832, 9.258, 9.751], [6.169, 8.656, 5.558], [4.841, 9.188, 7.741], [3.569, 0.604, 11.29], [5.453, 3.527, 12.313], [3.032, 5.545, 5.133], [8.821, 7.913, 5.434], [7.364, 7.682, 6.102], [7.902, 3.769, 6.287], [8.112, 7.162, 10.149], [3.665, 1.927, 10.367], [0.332, 0.782, 6.177], [10.494, 8.426, 7.467], [4.399, 2.047, 8.946], [10.331, 9.633, 8.556], [9.469, 2.91, 8.283], [9.676, 4.263, 10.856], [4.723, 3.605, 8.883], [5.507, 5.494, 10.59], [5.625, 0.957, 8.919], [10.488, 4.592, 6.578], [1.016, 7.548, 5.168], [10.298, 3.386, 9.641], [3.54, 8.05, 5.796], [9.413, 3.357, 6.722], [5.024, 5.112, 12.115], [0.363, 1.857, 13.171], [0.295, 0.471, 7.78], [0.242, 2.02, 10.433], [10.304, 8.426, 5.837], [5.894, 5.918, 13.243], [1.853, 0.997, 5.741], [0.588, 8.902, 11.323], [4.47, 0.577, 12.612], [0.549, 1.12, 11.759], [3.702, 6.513, 14.942], [0.549, 2.984, 14.317], [9.912, 2.078, 5.855], [6.963, 6.157, 5.798], [7.01, 3.375, 10.25], [0.918, 4.426, 9.036], [3.625, 4.202, 5.9], [1.872, 6.428, 7.299], [10.237, 10.216, 11.859], [7.73, 8.384, 9.18], [4.036, 9.875, 10.284], [6.003, 4.404, 9.509], [10.028, 2.463, 15.528], [3.558, 1.579, 7.669], [3.666, 2.724, 5.21], [7.789, 8.431, 12.435], [5.194, 9.903, 9.141], [2.54, 8.763, 14.747], [4.324, 0.111, 5.595], [2.386, 6.914, 5.815], [5.187, 4.408, 6.267], [7.48, 7.823, 7.701], [8.612, 7.262, 11.704], [4.714, 9.126, 6.139], [2.556, 3.998, 7.123], [4.593, 9.755, 17.172], [9.225, 4.418, 12.412], [6.835, 2.806, 11.777], [10.407, 4.3, 13.55], [6.7, 4.818, 6.644], [1.29, 4.928, 7.535], [8.538, 5.872, 12.51], [8.809, 9.6, 9.099], [6.355, 5.77, 22.802], [1.105, 8.524, 21.042], [2.887, 3.308, 16.82], [1.097, 5.797, 20.85], [6.254, 1.984, 18.928], [9.696, 9.626, 15.906], [6.296, 4.815, 15.735], [4.609, 8.526, 21.03], [4.608, 0.551, 20.845], [6.356, 0.52, 22.798], [6.323, 9.932, 19.178], [2.853, 5.772, 22.796], [9.858, 9.644, 21.339], [8.104, 1.807, 22.435], [7.922, 2.274, 16.972], [8.104, 7.056, 22.432], [1.133, 0.537, 18.788], [2.826, 4.722, 19.271], [6.904, 1.208, 11.67], [4.605, 1.809, 22.428], [4.604, 3.275, 21.039], [6.223, 3.544, 17.36], [4.682, 2.164, 16.96], [9.855, 8.209, 22.867], [6.385, 7.198, 18.956], [8.605, 0.755, 15.606], [6.353, 8.212, 22.854], [3.174, 7.477, 13.14], [4.605, 7.061, 22.423], [2.462, 1.881, 18.152], [6.353, 2.962, 22.863], [0.811, 7.151, 16.861], [1.101, 3.272, 21.039], [9.852, 5.767, 22.802], [8.111, 8.521, 21.042], [4.551, 0.725, 18.564], [9.85, 4.391, 21.332], [9.852, 2.96, 22.86], [8.295, 7.73, 17.349], [9.902, 1.794, 18.539], [8.174, 6.185, 18.792], [2.852, 4.392, 21.332], [9.813, 9.786, 19.035], [2.858, 8.211, 22.853], [4.561, 5.977, 18.752], [9.858, 0.519, 22.811], [6.366, 8.598, 17.409], [4.907, 7.122, 17.019], [2.852, 2.961, 22.859], [2.858, 9.644, 21.328], [8.111, 0.546, 20.854], [4.606, 5.796, 20.846], [9.91, 4.589, 19.219], [1.103, 1.808, 22.431], [2.86, 0.52, 22.796], [8.096, 3.285, 12.704], [10.02, 7.13, 19.004], [6.507, 8.014, 15.359], [7.886, 0.884, 18.749], [6.355, 4.393, 21.333], [8.102, 3.268, 21.039], [1.102, 7.058, 22.431], [6.256, 4.651, 19.103], [4.312, 4.631, 17.253], [8.102, 5.796, 20.85], [1.149, 5.837, 18.699], [2.047, 0.584, 11.709], [2.817, 7.178, 18.543], [1.1, 0.549, 20.85], [2.916, 10.106, 19.293], [6.362, 9.644, 21.328], [9.7, 3.476, 17.439], [5.626, 6.392, 15.046], [3.521, 5.653, 12.302], [10.072, 8.523, 17.438], [2.889, 8.226, 16.594], [6.282, 9.913, 12.676], [10.17, 7.614, 11.588], [4.863, 8.37, 12.951], [1.972, 8.455, 11.972], [1.282, 9.663, 17.347], [7.296, 0.442, 14.276], [8.203, 4.784, 17.367], [7.562, 10.325, 17.08], [1.07, 4.34, 17.231], [2.016, 3.123, 14.992]]}, "structure_after_r2SCAN": {"cell_angstrom": [10.5, 10.5, 28.0], "elements": "O O Si O O O O Si O O O Si O O O Si O Si Si O O O O O O O Si O Si Si O O O Si O O Si O Si O Si O O O O Si O O Si O Si O O O O Si O O Si O O Si Si O O Si Si O Si Si O O O O Hf O O O O O O O O O Hf Hf O Hf Hf O O Hf O Hf O O O Hf O Hf Hf O O O O O O Hf Hf O O O Hf Hf O O Hf O Hf O O Hf O O O Hf O O O O Hf Hf O Hf O O O Hf O O O O Hf Hf Ta O Ta Pa Pa O O O O O O O O O", "tags": "10001001100001100100101100100110101011111001100111110011100001001111001122121112221222121112211211212121222122111212121122221221111222112111212111111111111111", "positions_angstrom": [[6.4, 9.092, 9.837], [10.329, 9.98, 5.359], [3.38, 1.358, 6.062], [6.757, 5.049, 8.256], [0.845, 9.247, 9.734], [6.169, 8.656, 5.558], [4.841, 9.188, 7.741], [3.524, 0.607, 11.284], [5.347, 3.494, 12.249], [3.032, 5.545, 5.133], [8.821, 7.913, 5.434], [7.364, 7.682, 6.102], [7.902, 3.769, 6.287], [8.081, 7.151, 10.134], [3.63, 1.92, 10.352], [0.332, 0.782, 6.177], [10.494, 8.426, 7.467], [4.392, 2.049, 8.944], [10.331, 9.633, 8.556], [9.469, 2.91, 8.283], [9.637, 4.228, 10.865], [4.723, 3.605, 8.883], [5.515, 5.5, 10.589], [5.62, 0.96, 8.927], [10.488, 4.592, 6.578], [1.016, 7.548, 5.168], [10.29, 3.384, 9.64], [3.54, 8.05, 5.796], [9.413, 3.357, 6.722], [4.945, 5.089, 12.076], [0.22, 1.802, 13.167], [0.295, 0.471, 7.78], [0.255, 2.016, 10.42], [10.304, 8.426, 5.837], [5.769, 5.854, 13.266], [1.853, 0.997, 5.741], [0.554, 8.884, 11.29], [4.438, 0.533, 12.599], [0.509, 1.109, 11.747], [3.523, 6.452, 14.914], [0.369, 2.913, 14.328], [9.912, 2.078, 5.855], [6.963, 6.157, 5.798], [6.982, 3.351, 10.242], [0.905, 4.432, 9.04], [3.625, 4.202, 5.9], [1.872, 6.428, 7.299], [10.208, 10.199, 11.805], [7.72, 8.386, 9.175], [4.022, 9.883, 10.283], [6.0, 4.404, 9.504], [9.833, 2.398, 15.524], [3.558, 1.579, 7.669], [3.666, 2.724, 5.21], [7.736, 8.427, 12.407], [5.181, 9.907, 9.14], [2.379, 8.694, 14.714], [4.324, 0.111, 5.595], [2.386, 6.914, 5.815], [5.187, 4.408, 6.267], [7.48, 7.823, 7.701], [8.571, 7.252, 11.688], [4.714, 9.126, 6.139], [2.556, 3.998, 7.123], [4.364, 9.669, 17.168], [9.13, 4.392, 12.402], [6.747, 2.774, 11.752], [10.274, 4.251, 13.577], [6.7, 4.818, 6.644], [1.29, 4.928, 7.535], [8.477, 5.863, 12.488], [8.811, 9.593, 9.114], [6.125, 5.716, 22.8], [0.875, 8.47, 21.04], [2.673, 3.23, 16.836], [0.866, 5.742, 20.848], [6.029, 1.917, 18.937], [9.475, 9.546, 15.914], [6.099, 4.727, 15.746], [4.379, 8.472, 21.028], [4.377, 0.496, 20.843], [6.125, 0.466, 22.796], [6.092, 9.869, 19.173], [2.622, 5.717, 22.794], [9.627, 9.59, 21.337], [7.873, 1.753, 22.433], [7.711, 2.215, 16.985], [7.874, 7.002, 22.43], [0.909, 0.454, 18.785], [2.602, 4.641, 19.268], [6.802, 1.172, 11.664], [4.375, 1.754, 22.427], [4.373, 3.22, 21.038], [6.0, 3.464, 17.376], [4.457, 2.08, 16.98], [9.624, 8.154, 22.865], [6.156, 7.13, 18.96], [8.421, 0.686, 15.633], [6.122, 8.157, 22.852], [3.092, 7.443, 13.106], [4.374, 7.006, 22.422], [2.211, 1.795, 18.126], [6.122, 2.907, 22.861], [0.616, 7.094, 16.85], [0.87, 3.217, 21.037], [9.622, 5.712, 22.8], [7.881, 8.466, 21.04], [4.328, 0.639, 18.563], [9.62, 4.336, 21.33], [9.621, 2.905, 22.858], [8.076, 7.672, 17.379], [9.682, 1.713, 18.526], [7.957, 6.115, 18.79], [2.621, 4.338, 21.33], [9.591, 9.71, 19.032], [2.628, 8.156, 22.851], [4.344, 5.91, 18.745], [9.628, 0.464, 22.809], [6.156, 8.527, 17.418], [4.689, 7.057, 17.008], [2.622, 2.906, 22.857], [2.628, 9.589, 21.326], [7.88, 0.491, 20.852], [4.376, 5.742, 20.845], [9.688, 4.518, 19.218], [0.873, 1.753, 22.429], [2.629, 0.465, 22.794], [7.981, 3.283, 12.695], [9.814, 7.06, 19.002], [6.335, 7.93, 15.372], [7.66, 0.828, 18.752], [6.125, 4.338, 21.332], [7.871, 3.213, 21.037], [0.872, 7.004, 22.429], [6.047, 4.591, 19.099], [4.104, 4.551, 17.257], [7.872, 5.741, 20.848], [0.935, 5.77, 18.69], [2.022, 0.611, 11.763], [2.605, 7.08, 18.502], [0.87, 0.495, 20.848], [2.693, 10.037, 19.289], [6.131, 9.589, 21.326], [9.49, 3.412, 17.442], [5.446, 6.311, 15.068], [3.443, 5.644, 12.21], [9.868, 8.448, 17.448], [2.688, 8.153, 16.565], [6.204, 9.864, 12.654], [10.132, 7.602, 11.57], [4.782, 8.328, 12.908], [1.941, 8.458, 11.936], [1.08, 9.562, 17.353], [7.17, 0.373, 14.262], [8.007, 4.727, 17.362], [7.332, 10.269, 17.081], [0.857, 4.274, 17.234], [1.832, 3.035, 15.009]]}, "run_times": ["melt and quench of 2 cells with the learned potential PET-MAD, 64 runs (158 atoms): 1,996 to 6,061 s each on 4 vCPUs (AMD EPYC, Intel Xeon).", "r²SCAN relaxation, 128 runs (158 atoms): 222 to 3,724 s each on 16 vCPUs (AMD EPYC, Intel Xeon).", "HSE06 single point, 4 runs (158 atoms): 370 to 707 s each on 16 vCPUs (AMD EPYC, Intel Xeon)."]}